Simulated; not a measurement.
{"formula": "PtAu4Zn5", "space_group": "P4/mmm", "property": "relaxed structure and formation energy", "method": {"name": "r²SCAN", "program": "dft", "known_error": "On alloys and other crystals with few anions or none in our tests, it missed measured formation enthalpies by 0.05 eV per atom and volumes by 1.5% on average. Its competing phases and elements may have used any of our builds. Put on one zero, their energies agreed within 0.13 meV per atom in nine of ten, but about one magnetic run in fifty ended in another state."}, "notes": ["The values with spin–orbit coupling rest on a further run, with no atom moved. All the others leave it out.", "The hull is built from a list of measured and predicted phases of these elements, in the same method. Most of those were relaxed by a learned potential and then loosely by DFT, which in a few left the potential's cell as it was.", "In our tests the cohesive energies of 22 transition metals missed by 0.4 eV per atom on average, and a compound carries its elements' errors in proportion.", "The states at the Fermi level are averaged over about 0.1 eV.", "A label such as Au1 counts that element's sites, in the structure's order.", "The formation energy is relative to fcc Pt, fcc Au and hcp Zn.", "Our list of phases has no other structure of this formula, so none was compared."], "caution": "Some of these results are doubtful; see the notes after them.", "values": {"formation_energy_eV_per_atom": -0.291, "energy_above_hull_meV_per_atom": 21, "cohesive_energy_eV_per_atom": 2.96, "band_gap_eV": 0.0, "states_at_fermi_level_per_eV_per_atom": 0.26, "unenhanced_sommerfeld_coefficient_mJ_per_K2_per_mol_of_atoms": 0.62, "density_g_per_cm3": 14.18, "volume_Å3_per_atom": 15.34, "magnetic_order": "none", "formation_energy_with_spin_orbit_eV_per_atom": -0.288, "band_gap_with_spin_orbit_eV": 0.0, "states_at_fermi_level_with_spin_orbit_per_eV_per_atom": 0.27, "dimensions_of_bonding": 3, "is_polar": false, "nearest_neighbours_Å": {"Pt–Zn": 2.64, "Au–Zn": 2.73}, "neighbours": {"Pt": "8 Zn at 2.64 Å and 4 Pt at 3.04 Å", "Au1": "8 Zn (4 at 2.73 and 4 at 2.75 Å) and 4 Au at 3.04 Å", "Au2": "8 Zn (4 at 2.73 and 4 at 2.74 Å) and 4 Au at 3.04 Å", "Zn1": "8 Au at 2.73 Å and 4 Zn at 3.04 Å", "Zn2": "4 Pt at 2.64 Å, 4 Au at 2.75 Å and 5 Zn (4 at 3.04 and 1 at 3.07 Å)", "Zn3": "8 Au (4 at 2.73 and 4 at 2.74 Å) and 4 Zn at 3.04 Å"}, "shortest_distances_of_other_pairs_Å": {"Pt–Au": 3.25}, "lowest_mixture_of_other_formulas": [{"formula": "AuZn", "space_group": "P2_13", "share_of_atoms": 0.8, "formation_energy_eV_per_atom": -0.232, "structure_is_by_analogy": true}, {"formula": "PtZn", "space_group": "P4/mmm", "share_of_atoms": 0.2, "formation_energy_eV_per_atom": -0.632, "structure_is_from": "the Materials Project"}], "energy_above_that_mixture_meV_per_atom": 21}, "structure": {"cell": {"a": 3.039, "c": 16.608}, "sites": [["Pt", "1a", 0, 0, 0], ["Au", "2g", 0, 0, 0.1956], ["Au", "2g", 0, 0, 0.3989], ["Zn", "1d", 0.5, 0.5, 0.5], ["Zn", "2h", 0.5, 0.5, 0.0925], ["Zn", "2h", 0.5, 0.5, 0.2968]], "relaxed_in": "r²SCAN", "before_relaxation": {"source": "a calculated one from the Alexandria database", "space_group": "P4/mmm", "cell": {"a": 3.18, "c": 15.74}, "sites": [["Pt", "1a", 0, 0, 0], ["Au", "2g", 0, 0, 0.1949], ["Au", "2g", 0, 0, 0.3986], ["Zn", "1d", 0.5, 0.5, 0.5], ["Zn", "2h", 0.5, 0.5, 0.0924], ["Zn", "2h", 0.5, 0.5, 0.2965]]}}, "notes_on_the_results": {"notes": ["DFT reaches this structure both by itself and after a learned potential has taken the relaxation's first steps. No distortion of lower symmetry was looked for, except any that an order of spins or orbitals brings, so the crystal may be unstable against one.", "In a separate calculation of its elastic constants at 0 K, a strain lowered the structure's energy, so it came out mechanically unstable. These values are for it undistorted.", "The AuZn in the mixture lies 10 meV per atom below a measured form, which is in space group Pm-3m (COD 1510322).", "No lower state came from starting with parallel or opposed spins."]}, "run_times": {"relaxation_and_ground_state": ["The learned potential PET-MAD, first guess at the structure, which DFT may not use (10 atoms): 15 s on 4 vCPUs (AMD EPYC).", "r²SCAN single point, 15 runs: from 8 s (10 atoms, 196 k-points, light settings) to 29 s (20 atoms, 98 k-points, spin-polarised, light settings) on 4 vCPUs (AMD EPYC), summing to 3.8 min.", "r²SCAN single point, 7 runs (20 atoms, spin-polarised, light settings): from 11 s (121 k-points) to 19 s (128 k-points) on 16 vCPUs (AMD EPYC), summing to 93 s.", "r²SCAN relaxation, 5 runs (10 atoms): from 8 s (288 k-points, 2 steps) to 30 s (576 k-points, 13 steps) on 16 vCPUs (AMD EPYC), summing to 76 s.", "r²SCAN relaxation (10 atoms, 98 k-points, 8 steps): 24 s on 4 vCPUs (AMD EPYC).", "r²SCAN single point with band energies (10 atoms, 324 k-points, bands at 162 k-points): 11 s on 16 vCPUs (AMD EPYC).", "r²SCAN single point with density of states (10 atoms, 162 k-points, 1,296-point k-mesh for the density of states): 25 s on 4 vCPUs (AMD EPYC).", "r²SCAN+SOC single point with density of states (10 atoms, 162 k-points, 1,296-point k-mesh for the density of states): 32 s on 16 vCPUs (AMD EPYC).", "Together these used 76 vCPU-minutes."]}}